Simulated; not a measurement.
{"formula": "MgNi2Ga2", "space_group": "P4/mbm", "property": "plasma frequency and Fermi velocity", "method": {"name": "r²SCAN", "program": "The DFT code and BoltzTraP2 26.3.1", "known_error": "In our tests on 28 metals, its plasma frequencies missed the measured ones by 13% in the median and were mostly too high, most of all in the magnets Fe and FeSn, at 1.7 and 2.6 times the measured."}, "notes": ["BoltzTraP2 interpolated the bands from 160 irreducible k-points. The sums over the Fermi surface are at 300 K, without spin–orbit coupling. The plasma frequency is Drude's, unscreened. All electrons are taken to have one mean free path λ, which isn't calculated. Correlations that make electrons heavier are left out."], "values": {"plasma_frequency_eV": 4.71, "rms_fermi_velocity_1e5_m_per_s": 6.49, "resistivity_times_mean_free_path_1e-16_ohm_m2": 15.2, "lowest_plasma_frequency_eV": 4.42, "highest_plasma_frequency_eV": 5.24, "resistivity_times_mean_free_path_along_best_axis_1e-16_ohm_m2": 11.7, "resistivity_times_mean_free_path_along_worst_axis_1e-16_ohm_m2": 17.9}, "structure": {"cell": {"a": 6.849, "c": 2.873}, "sites": [["Mg", "2a", 0, 0, 0], ["Ni", "4g", 0.1404, 0.6404, 0], ["Ga", "4h", 0.3457, 0.8457, 0.5]], "relaxed_in": "r²SCAN", "starting_structure": "a calculated one from the Alexandria database"}, "ground_state": {"method": "r²SCAN", "program": "dft", "energy_above_hull_meV_per_atom": 70, "magnetic_order": "none"}, "notes_on_the_results": {"notes": ["The plasma frequency is 4.42 eV in the ab plane and 5.24 along c, with a root mean square of 4.71. On their own k-mesh, these sums have 0.27 states per eV and atom at the Fermi level.", "The resistivity times λ is 17.9 × 10⁻¹⁶ Ω m² in the ab plane and 11.7 along c, with a harmonic mean of 15.2."]}, "run_times": {"this_property": ["r²SCAN single point with band energies (10 atoms, 350 k-points, bands at 69 k-points): 22 s on 4 vCPUs (Intel Xeon).", "r²SCAN single point with band energies, 2 runs (10 atoms, 350 k-points): 10 s (bands at 160 k-points) and 22 s (bands at 320 k-points) on 16 vCPUs (Intel Xeon).", "BoltzTraP2, band interpolation and Boltzmann transport, 2 runs (10 atoms, 6 bands): 8 s (160 irreducible k-points) and 10 s (69 irreducible k-points) on 4 vCPUs (AMD EPYC).", "Together these used 11 vCPU-minutes."]}}